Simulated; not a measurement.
{"formula": "In3AlN4", "space_group": "Cm", "property": "band gap", "method": {"name": "HSE06, without phonons or spin–orbit coupling, but for the values that name the coupling", "program": "dft", "known_error": "In our tests on 150 semiconductors to which it gave 1 to 4 eV, HSE06 missed the measured gap by 0.3 eV on average, and was up to about 1 eV too narrow in ionic ones."}, "values": {"band_gap_eV": 1.41, "gap_type": "direct", "valence_top_at": "Γ", "conduction_bottom_at": "Γ", "least_direct_gap_eV": 1.41, "band_gap_with_spin_orbit_eV": 1.42}, "structure": {"cell": {"a": 12.596, "b": 3.421, "c": 5.952, "beta": 117.86}, "sites": [["In", "2a", 0, 0, 0], ["In", "2a", 0.2424, 0, 0.9055], ["In", "2a", 0.4867, 0, 0.4897], ["Al", "2a", 0.7442, 0, 0.4169], ["N", "2a", 0.1964, 0, 0.2227], ["N", "2a", 0.4326, 0, 0.0973], ["N", "2a", 0.6818, 0, 0.6555], ["N", "2a", 0.9157, 0, 0.5901]], "relaxed_in": "r²SCAN", "starting_structure": "an ordered model of a disordered alloy, made by putting other elements into a structure from the Materials Project or the Crystallography Open Database and relaxing it with the learned potential PET-OMat"}, "ground_state": {"method": "r²SCAN", "program": "dft", "energy_above_hull_meV_per_atom": 69, "band_gap_eV": 0.73, "magnetic_order": "none"}, "notes_on_the_results": {"notes": ["The gap with spin–orbit coupling is HSE06's, plus the 0.01 eV that the coupling adds to the gap in r²SCAN on this structure."]}, "run_times": {"this_property": ["HSE06 single point with band energies (8 atoms, 135 k-points, bands at 3 k-points): 16 s on 16 vCPUs (Intel Xeon).", "r²SCAN+SOC single point with band energies (8 atoms, 135 k-points, with a search for the band edges over many further k-points): 16 s on 16 vCPUs (AMD EPYC).", "Together these used 8.5 vCPU-minutes.", "Of these, the runs added for a study of the band edges with spin–orbit coupling (methods run: r²SCAN+SOC) used 4.3 vCPU-minutes.", "A calculation may also rest on runs that weren't added for it."]}}